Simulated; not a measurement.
{"formula": "TiTa5Mo6", "space_group": "Immm", "property": "optical response and colour of a metal", "method": {"name": "r²SCAN", "program": "dft", "known_error": "In our tests on 21 metals, its reflectance near 633 nm missed the measured one by 4 percentage points in the median, but by 19 to 28 in copper, TiN and AuAl₂, and in an earlier test by 38 in VN."}, "notes": ["The spectrum is that of independent particles, without local fields or spin–orbit coupling. The free electrons' damping isn't calculated, but taken as 0.1 eV. The transitions between bands are smeared by 0.1 eV, and their lifetimes, which would smooth peaks and dips, are left out.", "A reflectance is a flat surface's at normal incidence, and the colour is that of its mirror reflection in daylight. They and ε are means over polarisations. The film is free-standing and has that mean ε, and the sunlight is AM1.5G. The sphere is far smaller than the wavelength, and a value for a range is a mean over photon energy. The dip is the lowest clear local minimum from 390 to 750 nm, and its place is only rough.", "The lowest plasmon is taken as the first energy at which ε₁ rises through zero with an ε₂ under 2, or under 5 if that zero is sharp. The strongest peak of energy loss can lie far higher. Over 8 eV ε₁ often grazes zero, so the plasmon can be many eV wide, and another zero could have counted. Its energy hasn't been tested against measurement."], "values": {"unscreened_plasma_energy_of_free_electrons_eV": 7.04, "least_unscreened_plasma_energy_over_polarisations_eV": 6.74, "polarisation_of_plasmon_and_onset": "along b", "lowest_plasmon_eV": 11.22, "interband_onset_eV": null, "reflectance_percent": {"450 nm": 50, "550 nm": 50, "633 nm": 52, "650 nm": 54}, "permittivity_at_633_nm": {"ε1": -2.2, "ε2": 16}, "dip_in_reflectance": {"wavelength_nm": 500, "reflectance_percent": 48}, "interband_ε2": {"0.5 eV": 58, "0.75 eV": 35, "1 eV": 31, "1.25 eV": 29, "1.5 eV": 16, "2 eV": 15, "3 eV": 19, "5 eV": 18}, "plasmonic_quality_−ε1/ε2_at_633_nm": 0.14, "colour_CIELAB": {"L*": 76, "a*": 2, "b*": 0, "C*": 2}, "sunlight_absorbed_by_an_opaque_piece_percent": 33, "daylight_through_a_10_nm_film_percent": 26, "width_of_hyperbolic_range_eV": 0.0, "absorption_of_a_small_sphere_in_water_um2_per_um3": {"400 to 700 nm": 14, "700 to 1350 nm": 4.1}, "mean_interband_ε2_from_800_to_2500_nm": 32}, "structure": {"cell": {"a": 4.535, "b": 6.415, "c": 13.604}, "sites": [["Ti", "2a", 0, 0, 0], ["Ta", "2d", 0.5, 0, 0.5], ["Ta", "4i", 0, 0, 0.3333], ["Ta", "4j", 0.5, 0, 0.1654], ["Mo", "4h", 0, 0.2499, 0.5], ["Mo", "8l", 0, 0.2501, 0.1666]], "relaxed_in": "r²SCAN", "starting_structure": "a guess, made by putting other elements into a known structure and scaling its cell"}, "ground_state": {"method": "r²SCAN", "program": "dft", "energy_above_hull_meV_per_atom": 22, "magnetic_order": "none"}, "notes_on_the_results": {"notes": ["The free electrons' plasma energy is 7.04 eV (6.8 along a, 7.6 along b and 6.7 along c). The plasmon is given for light polarised along b, where the crystal conducts best. That polarisation's ε₁ first rises through zero at 2.13 eV, but with an ε₂ of 17 that is too damped to count as a plasmon. The lowest zero that is sharp, or has little loss, is the plasmon at 11.22 eV.", "Up to 8 eV, the mean ε₂ of the transitions between bands has a local peak of 23 at 4.1 eV. For light polarised along b, the ε₂ of the transitions between bands is already over 1 at 0.3 eV, the lowest energy that is looked at, so no onset is given. A clear window, in which it stays under 1 just above the plasmon, is looked for only where the plasmon lies under 5 eV.", "The absorption of a small sphere of it in water has no strong, clear peak between 0.5 and 5 eV, but rises to 29 μm² per μm³ by 5 eV. The sphere's plasmon needs ε₁ near −3.5 and a small ε₂."]}, "run_times": {"this_property": ["r²SCAN single point with independent-particle optics (12 atoms, 320 k-points, 160-point k-mesh for the optics, 204 bands, k·p interpolation between the k-points): 4.7 min on 4 vCPUs (Intel Xeon)."]}}